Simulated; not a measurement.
{"formula": "C12H12O4", "space_group": "P2_1", "property": "orbital make-up of the electronic states", "method": {"name": "r²SCAN+rVV10, with Löwdin's projections of the states", "program": "our DFT code", "known_error": "In our tests on 61 crystals, our DFT code and VASP agreed within 0.05 eV on a centre and 1 point on a share nine times in ten, but another choice of orbitals often changes a share by 10 to 60% of itself, and typically moves a centre by 0.1 eV, or by 0.3 for an early metal's d and 0.7 for a metal's p."}, "notes": ["Our DFT code projects the states on free atoms' orbitals, made orthogonal by Löwdin's method, and our own script averages over energy, so counts and shares are approximate.", "A shell's centre is the mean energy of the middle 80% of its filled states, over all its element's atoms, and its marks are the means around their 10% and 90% points. Its count includes its share of the bonds, so a formally empty shell has one too.", "What a shell has below the lowest energy that is counted, as in the 2s bands of N, O and F, is left out, so its count can be short.", "Energies are from the valence-band top, and states are counted down to −12 eV. A shell may have gaps between its marks, so its centre is a mean and needn't be a level. Weight in a distant band can pull a mark far out, and the centre too.", "The shares of the highest filled and the lowest empty state are means over any states that are degenerate with them. Those within 0.3 eV can differ, since a flatter band nearby can outweigh that state.", "The rest of the states lies in shells that aren't named, such as most elements' outer s, or in no orbital, as between the atoms.", "The remaining notes are on the crystal's structure and ground state.", "In a crystal of molecules, the gap in r²SCAN+rVV10 was typically 35 to 45% narrower than by G₀W₀ in our tests."], "values": {"filled_shells": {"C 2p": {"electrons_per_atom": 2.7, "centre_eV": -5.25, "lower_mark_eV": -9.6, "upper_mark_eV": -1.3}, "H 1s": {"electrons_per_atom": 0.6, "centre_eV": -6.07, "lower_mark_eV": -10.0, "upper_mark_eV": -2.8}, "O 2p": {"electrons_per_atom": 4.7, "centre_eV": -4.39, "lower_mark_eV": -8.9, "upper_mark_eV": -1.2}}, "shares_within_0.3_eV_of_the_valence_band_top_percent": {"C 2p": 75, "O 2p": 24, "the rest": 1}, "shares_within_0.3_eV_of_the_conduction_band_bottom_percent": {"C 2p": 79, "O 2p": 15, "H 1s": 3, "the rest": 3}, "shares_of_the_highest_filled_state_percent": {"C 2p": 78, "O 2p": 20, "the rest": 1}, "shares_of_the_lowest_empty_state_percent": {"C 2p": 80, "O 2p": 13, "H 1s": 3, "the rest": 3}}, "structure": {"cell": {"a": 6.878, "b": 6.425, "c": 10.669, "beta": 99.62}, "sites": [["C", "2a", 0.0084, 0, 0.195], ["C", "2a", 0.0231, 0.4916, 0.6738], ["C", "2a", 0.0764, 0.004, 0.9268], ["C", "2a", 0.1149, 0.0192, 0.8031], ["C", "2a", 0.1516, 0.9913, 0.4316], ["C", "2a", 0.1876, 0.0367, 0.162], ["C", "2a", 0.2231, 0.0541, 0.0309], ["C", "2a", 0.3028, 0.0777, 0.7821], ["C", "2a", 0.3425, 0.9458, 0.3846], ["C", "2a", 0.3599, 0.075, 0.2676], ["C", "2a", 0.4077, 0.1224, 0.0073], ["C", "2a", 0.4461, 0.1305, 0.8838], ["H", "2a", 0.0685, 0.4532, 0.0586], ["H", "2a", 0.1242, 0.4842, 0.8754], ["H", "2a", 0.1237, 0.8823, 0.505], ["H", "2a", 0.1434, 0.4185, 0.2817], ["H", "2a", 0.1593, 0.1467, 0.4751], ["H", "2a", 0.332, 0.0837, 0.6856], ["H", "2a", 0.3478, 0.7809, 0.3581], ["H", "2a", 0.3746, 0.4818, 0.5498], ["H", "2a", 0.4088, 0.6768, 0.1327], ["H", "2a", 0.4404, 0.3257, 0.3764], ["H", "2a", 0.4986, 0.0324, 0.2378], ["H", "2a", 0.5216, 0.17, 0.0844], ["O", "2a", 0.0213, 0.4834, 0.3011], ["O", "2a", 0.1922, 0.4877, 0.6493], ["O", "2a", 0.3606, 0.294, 0.2933], ["O", "2a", 0.5021, 0.9922, 0.4845]], "relaxed_in": "r²SCAN+rVV10", "starting_structure": "a measured one from the Crystallography Open Database"}, "ground_state": {"method": "r²SCAN+rVV10", "program": "our DFT code", "energy_above_hull_meV_per_atom": 203, "magnetic_order": "none"}, "notes_on_the_results": {"notes": ["The remaining notes are on the crystal's structure and ground state.", "Its volume ends 6% smaller than in the measured structure from which it began. The calculation leaves out thermal and zero-point expansion."]}, "run_times": {"this_property": ["Our DFT code, r²SCAN+rVV10 single point with density of states (56 atoms, 48 k-points, 432-point k-mesh for the density of states): 84 s on 16 vCPUs (AMD EPYC)."]}}